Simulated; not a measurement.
{"formula": "SrTiO3", "space_group": "Imma", "property": "phonon spectrum", "method": {"name": "harmonic phonons by finite displacements in r²SCAN", "program": "Our DFT code for the forces and phonopy 4.13 for the interpolation, with our own scripts for the force constants and sums", "known_error": "In our tests of r²SCAN, 11 of 136 crystals with a measured structure had an imaginary mode, and in 7 crystals whose lowest mode was at 20i to 73i cm⁻¹, VASP's lay within 9 cm⁻¹ of it."}, "notes": ["The force constants are from frozen waves at 5 distinct wavevectors, on a superlattice that is at least 11 Å across.", "The LO–TO splitting is from Born charges and ε∞ found by perturbation theory in our DFT code with r²SCAN.", "The zone's boundary is listed only where a wave doubles the cell.", "The dispersion's lines are in the reciprocal axes of the conventional cell, and run from Γ up to the wave that doubles the primitive cell. A point with * is interpolated, which is least sure for the lowest branches, and can make a real mode imaginary. At ζ = 0 the longitudinal modes have their shift for that direction.", "A negative frequency is an imaginary one.", "Wavevectors q are in the reciprocal axes of the conventional cell. After ≡ comes the shortest equivalent one.", "The remaining notes are on the crystal's structure and ground state.", "The gap in r²SCAN is typically 20 to 30% too narrow, by our tests."], "caution": "Some of these results are doubtful; see the notes after them.", "structure": {"cell": {"a": 5.522, "b": 7.805, "c": 5.53}, "sites": [["Sr", "4e", 0, 0.25, 0.5003], ["Ti", "4a", 0, 0, 0], ["O", "4e", 0, 0.25, 0.0228], ["O", "8g", 0.25, 0.5115, 0.25]], "relaxed_in": "r²SCAN", "starting_structure": "a calculated one from the Open Quantum Materials Database"}, "values": {"has_imaginary_modes": true, "most_imaginary_frequency_cm-1": -89, "most_imaginary_at": "Γ", "highest_frequency_cm-1": 837, "optical_frequencies_at_gamma_cm-1": [-89, -86, -83, 20, 23, 84, 138, 139, 143, 163, 163, 166, 252, 256, 264, 432, 433, 433, 443, 445, 447, 472, 473, 530, 531, 534, 835], "frequencies_at_zone_boundary_cm-1": {"q = (0, 0, 1) ≡ (0, 1, 0)": [63, 77, 84, 94, 108, 115, 115, 119, 120, 170, 178, 181, 265, 274, 286, 297, 324, 333, 334, 334, 447, 474, 480, 482, 497, 498, 501, 547, 750, 801], "q = (1/2, 0, 1/2)": [77, 79, 82, 93, 109, 111, 115, 116, 117, 174, 178, 181, 269, 272, 282, 297, 325, 326, 337, 338, 447, 473, 480, 480, 499, 500, 500, 547, 750, 801], "q = (0, 1/2, 1/2)": [101, 104, 108, 111, 114, 114, 167, 175, 180, 188, 193, 193, 299, 300, 305, 305, 309, 311, 375, 376, 378, 379, 491, 491, 508, 510, 513, 514, 807, 807], "q = (1/2, 1/2, 0)": [106, 106, 110, 110, 115, 115, 170, 170, 179, 179, 203, 203, 301, 301, 305, 305, 307, 307, 377, 377, 379, 379, 488, 488, 511, 511, 514, 514, 806, 806]}, "dispersion_cm-1": {"(ζ, 0, 0)": {"ζ = 0": [-86, -83, 0, 0, 0, 20, 23, 84, 138, 139, 143, 162, 163, 166, 252, 256, 264, 432, 433, 433, 443, 445, 447, 465, 472, 473, 531, 534, 766, 835], "ζ = 1/2*": [14, 80, 108, 123, 125, 127, 131, 173, 174, 178, 182, 213, 223, 248, 297, 297, 303, 306, 344, 383, 396, 416, 480, 487, 490, 508, 511, 513, 780, 802], "ζ = 1": [63, 77, 84, 94, 108, 115, 115, 119, 120, 170, 178, 181, 265, 274, 286, 297, 324, 333, 334, 334, 447, 474, 480, 482, 497, 498, 501, 547, 750, 801]}, "(0, ζ, 0)": {"ζ = 0": [-89, -83, 0, 0, 0, 20, 23, 84, 138, 139, 143, 162, 163, 166, 252, 256, 264, 431, 432, 433, 443, 445, 447, 468, 472, 473, 530, 534, 767, 835], "ζ = 1/2*": [-36, 85, 105, 117, 126, 127, 132, 135, 136, 165, 174, 177, 185, 230, 276, 282, 293, 323, 391, 392, 460, 480, 480, 482, 499, 500, 529, 532, 781, 831], "ζ = 1": [63, 77, 84, 94, 108, 115, 115, 119, 120, 170, 178, 181, 265, 274, 286, 297, 324, 333, 334, 334, 447, 474, 480, 482, 497, 498, 501, 547, 750, 801]}, "(0, 0, ζ)": {"ζ = 0": [-89, -86, 0, 0, 0, 20, 23, 84, 138, 139, 143, 163, 163, 166, 252, 256, 264, 432, 432, 433, 443, 445, 447, 471, 472, 473, 530, 531, 768, 835], "ζ = 1/2*": [77, 83, 110, 120, 124, 126, 136, 162, 167, 175, 195, 206, 236, 239, 290, 295, 298, 304, 349, 382, 395, 412, 478, 492, 495, 498, 508, 511, 781, 806], "ζ = 1": [63, 77, 84, 94, 108, 115, 115, 119, 120, 170, 178, 181, 265, 274, 286, 297, 324, 333, 334, 334, 447, 474, 480, 482, 497, 498, 501, 547, 750, 801]}}, "density_of_states": {"bin_width_cm-1": 50, "percent_of_modes": [1, 5, 19, 11, 9, 8, 8, 7, 5, 9, 12, 0, 0, 0, 0, 4, 3], "percent_imaginary": 0.4}, "mean_frequency_cm-1": null, "zero_point_energy_meV_per_atom": null, "vibrational_entropy_J_per_K_mol_atoms": null, "isochoric_heat_capacity_J_per_K_mol_atoms": null}, "measured": ["The measured standard entropy is 21.83 J/(K·mol of atoms), from galvanic measurements, for the crystal whose published structure has space group Pm-3m (quoted by Guguschev et al., arXiv:1310.2117, 2013).", "The measured highest infrared-active phonon that isn't an LO mode is 546 cm⁻¹, at room temperature, by infrared reflectivity, on a bulk crystal, for the crystal whose published structure has space group Pm-3m (Xu et al., Nature Communications, 2024).", "A measured entropy includes any share of the spins and of the conduction electrons, and what expansion adds, which a value at a fixed volume leaves out.", "A measured frequency includes anharmonicity, which a harmonic one leaves out, and a mode that the measurement doesn't see can lie higher.", "Measured on SrTiO3 (cubic perovskite, Pm-3m): highest zone-centre phonon 546.1 cm⁻¹ (single crystal, 300 K, FTIR reflectivity).", "Measured on SrTiO3 (cubic perovskite, Pm-3m): highest zone-centre phonon 546 cm⁻¹ (earlier experimental reports)."], "ground_state": {"method": "r²SCAN", "program": "our DFT code", "energy_above_hull_meV_per_atom": 0, "magnetic_order": "none"}, "notes_on_the_results": {"notes": ["There are imaginary modes at 1 of the 5 wavevectors that were calculated. The lowest calculated mode is 89i cm⁻¹ at Γ. It has 66% of its kinetic energy on O and 31% on Ti, and moves the atoms mostly along a. O moves furthest. So the crystal would distort at 0 K, unless zero-point motion prevents it. Heat can make such a structure stable, which harmonic phonons can't show.", "The optical frequencies at Γ are without the shift of the longitudinal modes, which takes none above the highest.", "The sums over the modes don't count as values, since they need every mode to be real. With every imaginary mode, which is 0.4% of all, taken as a real one of the same size, the sums over the zone give a mean frequency of 317 cm⁻¹, a zero-point energy of 59.0 meV per atom, and at 298 K an entropy of 22.2 and a heat capacity of 20.0 J/(K·mol of atoms). The lowest gap in the spectrum runs from 547 to 750 cm⁻¹.", "The remaining notes are on the crystal's structure and ground state.", "The crystal's relaxation began in space group Pnma with 20 atoms in the primitive cell, and ended within 0.03 Å of the higher symmetry of space group Imma."]}, "run_times": {"this_property": ["Our DFT code, r²SCAN single point, 13 runs (10 atoms, 6×6×6 k-mesh): 8 to 31 s each on 4 vCPUs (AMD EPYC), summing to 5.3 min.", "Our DFT code, r²SCAN single point, 33 runs (20 atoms, 108 k-points): 12 to 23 s each on 16 vCPUs (AMD EPYC), summing to 8.6 min.", "Our DFT code, r²SCAN DFPT permittivity and Born charges with their ground state (10 atoms, 5×5×5 k-mesh, further k-points of its own for the field's response): 9 s on 16 vCPUs (AMD EPYC).", "phonopy, phonon spectrum and thermal properties from given force constants (10 atoms): 4 s on 4 vCPUs (AMD EPYC).", "phonopy, phonon density of states from given force constants (10 atoms): 2 s on 4 vCPUs (AMD EPYC).", "phonopy, phonon dispersion from given force constants (10 atoms): 1 s on 4 vCPUs (AMD EPYC).", "Together these used 2.7 vCPU-hours."]}}